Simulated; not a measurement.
{"formula": "ErFeO3", "space_group": "Pnma", "property": "lattice thermal conductivity", "of": {"temperature_K": 600}, "method": {"name": "the phonons' Boltzmann equation with three-phonon, four-phonon and isotope scattering but none by spins, and wave-like tunnelling between branches, on forces from r²SCAN+U", "program": "Our DFT code, phono3py 4.13 and FourPhonon 1.3, with our own scripts for the force constants", "known_error": "In our test of r²SCAN near 300 K on 7 crystals with such strongly damped phonons, it was typically a factor of 1.4 from the measured value, and mostly too low. None of those was a metal or a magnet, or held hydrogen."}, "notes": ["The conductivity is a mean over directions, for the perfect lattice as it is at 0 K, whether or not that survives to this temperature.", "The force constants were fitted to the forces in 70 randomly displaced supercells, with Born charges found by perturbation theory in our DFT code with PBEsol+U, on the crystal as relaxed in that, with a U of 3.5 eV on Fe.", "The forces are those of the antiferromagnetic state that was calculated, at 0 K. Heat that the spins carry is left out, and so is their scattering of phonons. That scattering would lower the lattice's part, above all where the spins are disordered. In our test at 300 K, MnF₂, MnO and MnTe, and NiO and Fe₂O₃ with a U, came out at 0.7 to 1.4 times their measured conductivities, but Cr₂O₃ at 3.4 times.", "The strongest bonds set the cubic forces' share, which says little of a loosely held atom.", "The carriers' medians are weighted by the heat that each mode carries, and that of the free path needn't be the product of the other two. These medians follow whichever modes still carry the heat, so more scattering can raise them.", "Branches are counted from the lowest at each wavevector.", "The phonons' mesh has 315 wavevectors, and a listed mode's share of the heat is that of all its equivalent wavevectors together. The modes nearest Γ also stand for the longer waves that the mesh misses, so their shares, and those of the lowest frequencies, depend on the mesh. The four-phonon rates are sampled at random, so the lifetime and share of a mode that is scattered mostly that way can be far off.", "Tunnelling between branches is in the conductivity, and is left out of the shares of the heat and of the medians.", "The 4f levels of Er, which scatter phonons and hold heat in a real crystal, are left out.", "An element's sites are numbered in the order in which the structure lists them.", "The heat capacity and the diffusivity too are the vibrations' alone.", "Wavevectors q are in the reciprocal axes of the conventional cell.", "Our tests of these vibrations against measurement had no crystal with a partly filled 4f shell in the core.", "The remaining notes are on the crystal's structure and ground state.", "Er is calculated as trivalent, with its 4f electrons held in the core, so their moment and levels are left out. Its PAW file is pslibrary's, regenerated with an added f projector that was set by agreement with VASP.", "In our tests on oxides, the gap in r²SCAN with a U missed measured ones by 0.5 eV on average, and was about as often too wide as too narrow.", "r²SCAN+U can choose the wrong magnetic order, or give one to a crystal that really has none."], "caution": "Some of these results are doubtful; see the notes after them.", "values": {"conductivity_W_per_m_K": 2.7, "conductivity_by_axis_W_per_m_K": {"a": 2.8, "b": 2.5, "c": 2.8}, "isotopically_pure_conductivity_W_per_m_K": 2.7, "conductivity_in_100_nm_grains_W_per_m_K": 2.2, "conductivity_by_axis_within_one_100_nm_grain_W_per_m_K": {"a": 2.2, "b": 2.2, "c": 2.2}, "frequency_below_which_heat_is_carried_in_100_nm_grains_cm-1": {"50%": 71, "90%": 348}, "percent_of_heat_by_the_lowest_three_branches_in_100_nm_grains": 57, "lattice_thermal_diffusivity_mm2_per_s": 0.76, "isochoric_heat_capacity_MJ_per_m3_K": 3.51, "heat_carriers": {"median_free_path_nm": 19, "median_speed_km_per_s": 2.9, "median_lifetime_ps": 5.3, "percent_of_heat_capacity_that_carries_half_the_heat": 0.37}, "frequency_below_which_heat_is_carried_cm-1": {"50%": 61, "90%": 284}, "percent_of_heat_by_frequency_cm-1": {"0 to 50": 37, "50 to 100": 34, "100 to 150": 6, "150 to 200": 3, "200 to 250": 7, "250 to 300": 3, "300 to 350": 1, "350 to 400": 2, "400 to 450": 2, "over 450": 4}, "percent_of_heat_by_branch": {"1": 18, "2": 21, "3": 27, "4": 3, "5": 1, "6": 1, "7 to 60": 29}, "modes_that_carry_the_most_heat": [{"branch": 3, "at": "q = (0, 0, 1/9)", "equivalent_wavevectors": 2, "frequency_cm-1": 44, "speed_km_per_s": 5.9, "lifetime_ps": 22, "percent_of_heat": 6.9}, {"branch": 3, "at": "q = (1/7, 0, 0)", "equivalent_wavevectors": 2, "frequency_cm-1": 55, "speed_km_per_s": 6.0, "lifetime_ps": 15, "percent_of_heat": 6.0}, {"branch": 3, "at": "q = (1/7, 1/5, 0)", "equivalent_wavevectors": 4, "frequency_cm-1": 76, "speed_km_per_s": 5.3, "lifetime_ps": 6.7, "percent_of_heat": 3.7}, {"branch": 1, "at": "q = (1/7, 0, 1/9)", "equivalent_wavevectors": 4, "frequency_cm-1": 36, "speed_km_per_s": 3.0, "lifetime_ps": 19, "percent_of_heat": 3.2}, {"branch": 3, "at": "q = (1/7, 0, 1/9)", "equivalent_wavevectors": 4, "frequency_cm-1": 68, "speed_km_per_s": 5.6, "lifetime_ps": 5.3, "percent_of_heat": 3.0}, {"branch": 3, "at": "q = (0, 1/5, 1/9)", "equivalent_wavevectors": 4, "frequency_cm-1": 64, "speed_km_per_s": 4.9, "lifetime_ps": 6.1, "percent_of_heat": 2.8}, {"branch": 2, "at": "q = (1/7, 1/5, 1/9)", "equivalent_wavevectors": 8, "frequency_cm-1": 46, "speed_km_per_s": 2.9, "lifetime_ps": 9.7, "percent_of_heat": 2.8}, {"branch": 3, "at": "q = (0, 1/5, 0)", "equivalent_wavevectors": 2, "frequency_cm-1": 49, "speed_km_per_s": 5.0, "lifetime_ps": 9.3, "percent_of_heat": 2.8}], "heat_capacity_weighted_anharmonic_linewidth_percent_of_frequency": 5.7, "cubic_forces_at_classical_thermal_displacements_percent_of_harmonic": 20, "four_phonon_percent_of_heat_carrying_phonons_scattering": 18, "tunnelling_percent_of_conductivity": 25}, "structure": {"cell": {"a": 5.575, "b": 7.587, "c": 5.23}, "sites": [["Er", "4c", 0.0716, 0.25, 0.4789], ["Fe", "4a", 0, 0, 0], ["O", "4c", 0.4555, 0.25, 0.6194], ["O", "8d", 0.1941, 0.561, 0.6907]], "relaxed_in": "r²SCAN+U (U = 2.5 eV on Fe)", "starting_structure": "a measured one from the Crystallography Open Database"}, "ground_state": {"method": "r²SCAN+U", "program": "our DFT code", "energy_above_hull_meV_per_atom": 0, "magnetic_order_without_4f_moments": "antiferromagnetic"}, "notes_on_the_results": {"notes": ["The conductivity would be 19% higher without four-phonon scattering, and unchanged in the relaxation-time approximation.", "Our own correction for the longest sound waves, which phono3py's mesh samples poorly, gives 14% of the conductivity.", "The grains' walls are taken to scatter every phonon. The conductivity in grains includes 0.66 W/(m K) of tunnelling, which was calculated again with the walls' scattering added to the modes' widths. The values by axis within one grain include tunnelling.", "Tunnelling isn't calculated again for the mean values without four-phonon scattering and with one isotope of each element, but is held at 0.66 W/(m K).", "By the fitted force constants, the lowest optical mode at Γ is 75 cm⁻¹, moving the atoms mostly along b, with 79% of its kinetic energy on Er and 13% on O (13% on O2); and the lowest mode of the waves that double the cell, at q = (1/2, 0, 1/2), is 63 cm⁻¹, moving the atoms mostly along b, with 78% of its kinetic energy on Er, 12% on O (11% on O2) and 10% on Fe. A mode can be low because its atoms are heavy, so these shares needn't show which atom is held most loosely.", "At 600 K its phonons are strongly damped. Heat then also shifts their frequencies, which is left out, and can change the value by a third or more.", "A separate calculation of its harmonic spectrum, by frozen waves, found no imaginary mode at its own wavevectors."]}, "run_times": {"this_property": ["Drawing of randomly displaced supercells: 2 s on 4 vCPUs (AMD EPYC).", "Our DFT code, r²SCAN+U single point, 74 runs (spin-polarised): from 11 s (60 atoms, 6 k-points) to 47 s (100 atoms, 2×2×2 k-mesh) on 16 vCPUs, summing to 31 min.", "Our DFT code, PBEsol+U single point (20 atoms, 54 k-points, spin-polarised): 26 s on 4 vCPUs (AMD EPYC).", "Our DFT code, PBEsol+U single point (20 atoms, 200 k-points, spin-polarised): 17 s on 16 vCPUs (AMD EPYC).", "Our DFT code, PBEsol+U relaxation (20 atoms, 54 k-points, spin-polarised, 6 steps): 41 s on 16 vCPUs (AMD EPYC).", "Our DFT code, PBEsol+U single point with band energies, 2 runs (20 atoms, 200 k-points, spin-polarised): 21 s (bands at 10 k-points) and 32 s (bands at 101 k-points) on 16 vCPUs (AMD EPYC).", "Our DFT code, PBEsol+U DFPT permittivity and Born charges with their ground state (20 atoms, 72 k-points, 288-point k-mesh for the field's response in a reduced basis, spin-polarised): 4.5 min on 16 vCPUs (AMD EPYC).", "phono3py and FourPhonon, phonon Boltzmann transport with three-phonon scattering and randomly sampled four-phonon processes, after a fit of force constants to given forces (20 atoms, 315 three-phonon q-points): 5.6 min on 16 vCPUs (Intel Xeon).", "Together these used 12 vCPU-hours."]}}